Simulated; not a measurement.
{"title": "The binding of F–F pairs in Cu", "host": {"structure": "face-centred cubic", "space_group": "Fm-3m (225)", "sites_in_the_supercell": 108, "its_shortest_side_Å": 10.7}, "method": "Plane-wave PAW DFT in VASP 6.6.1, at 0 K and with no zero-point energy, in one periodic supercell of the ideal crystal. The learned potential PET-MAD proposed starts, and r²SCAN relaxed them. PBEsol and RPBE are single points on those structures, scaled to each one's own volume, and might themselves prefer others. All three share r²SCAN's corrections for a denser k-mesh and for elastic images. Relaxations were at a fixed lattice, at 420 eV on a 2×2×2 shifted mesh. The pairs' began shaken, and any symmetry that they nearly ended with was then made exact. The guests' values are from final single points at 500 eV, on a 4×4×4 shifted mesh, with Gaussian smearing of 0.2 eV extrapolated to none. The denser mesh is 6×6×6 shifted, with r²SCAN's density held, so VASP warns of its stress and forces, which aren't used. The potential relaxed 104 placings of the pair, and r²SCAN 4 of those: the nearest few, and the potential's lowest. So a lower form, or a bound one further apart, can have been missed. Sites are compared without the correction for images, with a replaced atom going to the bulk. No run with a guest had spin.", "definitions": "A binding energy is the total energy of the two lone guests' cells, less that of the pair's cell and the perfect one, so it's positive where they attract. It's corrected for each cell's elastic energy with its periodic images, by point dipoles in an anisotropic continuum, from r²SCAN's stresses and stiffness in all three methods. Each guest is on the site that r²SCAN found lowest for it alone, of those listed as tried, and may shift in a pair. Only the lowest place of each sort is given, and another, such as a second kind of void, can lie within 0.03 eV. The host lacks only the atoms that the guests replace. No further vacancy, antisite or third guest takes part, and nothing precipitates, though any of those may lie far lower. Spins are collinear, with no spin–orbit coupling. A relaxation volume is that by which the free crystal would swell, and a moment is that in the atom's own sphere. A guest's neighbours are the host's atoms up to 0.35 Å beyond its nearest. A lone guest's offset of under 0.1 Å from its site may only be left from a shaken start.", "lab_check": "Pairs of two substitutional guests narrowly missed one of our marks against measurements. For five first-neighbour pairs of In in Cu and Ag, measured by perturbed angular correlation (tabulated by Baumvol et al., Phys. Rev. B 22, 5115), r²SCAN's mean error is 0.032 eV, or 29% of their mean binding, where the mark was 30%. But its mean error in their differences is 78% of the mean difference, where the mark was 70%. The sign is right in those five, and in five of six others of In in Ag (measured by Sternik and Królas). The sixth, In–Mn, attracts in the lab, while r²SCAN finds next to no binding. No other host, and no non-metal guest, was checked.", "known_errors": "The cell's size is probably the largest error. Going from 108 to 256 atoms moved r²SCAN's binding energy of the closest pair by 0.004 eV (2%) for Al–Al in Cu and 0.005 (10%) for Cu–Cu in Al, but by 0.08 (48%) for Ti–O in Al, whose greatest fell by 0.06 (60%). So one of under about 0.1 eV may be the cell's, even where the methods agree. Relaxing at the coarser settings can leave 0.02 eV, which is 20% of a weak binding of 0.1 eV. In five cases, denser meshes moved r²SCAN's by up to 0.024 eV (at most 14% of a case's largest), and the other two methods', with the shared correction, by up to 0.04 (at most 42%). In two, a higher cutoff with harder datasets moved them by up to 0.008 eV (5%). Those tests moved a lone guest's relaxation volume by up to 1.3 Å³ (20%). A harder search with the same potential, from another seed, found no lower pair in 6 of 6 cases. All these tests were in Al or Cu, but for one of the self-consistent mesh in Mo. Halving the smearing moves a binding energy by 0.005 eV on average (5% of a weak one), and by up to 0.025. No second code has repeated these values.", "host's_volume_per_atom_Å³": {"r²SCAN": 11.39, "PBEsol": 11.31, "RPBE": 12.41}, "lone_guests_in_r²SCAN": {"F": {"site": "in place of Cu", "other_sites_tried_eV_above_it": {"between the sites": 0.93}, "neighbours_Å": "1 Cu at 2.26, 2 Cu at 2.35, 1 Cu at 2.45, 2 Cu at 2.49", "off_its_site_Å": 0.36, "Bader_charge": -0.75, "relaxation_volume_Å³": 0.9, "principal_elastic_dipoles_eV": [0.8, 0.9, 1.0]}}, "pairs": [{"distance_Å": 2.45, "binding_energy_eV": {"r²SCAN": 0.592, "PBEsol": 0.53, "RPBE": 0.469}, "of_which_the_corrections_eV": {"for_images": 0.002, "to_the_densest_mesh": 0.016}, "r²SCAN": {"their_sites'_distance_Å": 2.53, "shared_neighbours": 0, "change_in_relaxation_volume_Å³": -0.1, "host's_largest_move_Å": 0.15, "first F": {"neighbours_Å": "1 Cu at 2.08, 2 Cu at 2.24", "off_its_site_Å": 0.64, "Bader_charge": -0.74}, "second F": {"neighbours_Å": "2 Cu at 2.25, 2 Cu at 2.27", "off_its_site_Å": 0.69, "Bader_charge": -0.74}}}, {"distance_Å": 2.53, "binding_energy_eV": {"r²SCAN": 0.419, "PBEsol": 0.348, "RPBE": 0.33}, "of_which_the_corrections_eV": {"for_images": 0.002, "to_the_densest_mesh": 0.012}, "r²SCAN": {"their_sites'_distance_Å": 3.57, "shared_neighbours": 4, "change_in_relaxation_volume_Å³": 0.4, "host's_largest_move_Å": 0.09, "first F": {"neighbours_Å": "1 Cu at 2.21, 2 Cu at 2.26, 1 Cu at 2.30", "off_its_site_Å": 0.53, "Bader_charge": -0.76}, "second F": {"neighbours_Å": "1 Cu at 2.21, 2 Cu at 2.26, 1 Cu at 2.30", "off_its_site_Å": 0.53, "Bader_charge": -0.76}}}, {"distance_Å": 5.12, "binding_energy_eV": {"r²SCAN": 0.026, "PBEsol": 0.012, "RPBE": 0.01}, "of_which_the_corrections_eV": {"for_images": 0.001, "to_the_densest_mesh": 0.001}, "r²SCAN": {"their_sites'_distance_Å": 4.37, "shared_neighbours": 0, "change_in_relaxation_volume_Å³": 0.1, "host's_largest_move_Å": 0.07, "first F": {"neighbours_Å": "1 Cu at 2.23, 1 Cu at 2.32, 1 Cu at 2.34, 1 Cu at 2.47, 1 Cu at 2.49, 1 Cu at 2.56", "off_its_site_Å": 0.38, "Bader_charge": -0.75}, "second F": {"neighbours_Å": "4 Cu at 2.28, 1 Cu at 2.60, 2 Cu at 2.61, 1 Cu at 2.62", "off_its_site_Å": 0.46, "Bader_charge": -0.75}}}], "greatest_binding_energy_of_these_eV": {"r²SCAN": 0.592, "PBEsol": 0.53, "RPBE": 0.469}, "the_methods'_agreement": {"the_closest_form": "attracts in r²SCAN, PBEsol and RPBE", "each_method's_lowest_form": "attracts in r²SCAN, PBEsol and RPBE", "methods_that_prefer_another_form_than_r²SCAN's_by_over_0.02_eV": "none"}, "pairing_constant": {"about": "The number of pairs over the product of the lone guests' numbers, all three counted per host atom, in a dilute solution at equilibrium. It's summed over the listed forms that bind, each by its number of orientations, and has no vibrational or magnetic entropy, so it's good only to an order of magnitude at best. It's less sure where a lone guest rattles on its site, as F does in Cu, whose 24 orientations could as well count as one. The guests may not move fast enough to reach it.", "log10_at_100_°C": {"r²SCAN": 6.6, "PBEsol": 5.8, "RPBE": 5.0}, "log10_at_400_°C": {"r²SCAN": 3.1, "PBEsol": 2.6, "RPBE": 2.2}}, "atoms_near_r²SCAN's_lowest_pair_Å": "F 0.00 0.00 0.00; F 1.89 1.56 0.00; Cu -1.30 -1.63 0.00; Cu -1.25 0.29 1.84; Cu -1.25 0.29 -1.84; Cu 2.39 0.27 1.77; Cu 2.39 0.27 -1.77; Cu 0.58 2.09 1.78; Cu 0.58 2.09 -1.78; Cu 0.59 -1.55 1.81; Cu 0.59 -1.55 -1.81; Cu -1.26 2.12 0.00; Cu 4.20 0.27 0.00; Cu 0.58 3.89 0.00; Cu 2.40 -1.56 0.00; Cu 4.17 2.08 1.79; Cu 4.17 2.08 -1.79; Cu 2.38 3.87 1.79; Cu 2.38 3.87 -1.79; Cu -3.03 0.27 0.00; Cu 4.15 3.85 0.00; Cu 0.58 -3.31 0.00", "doubts": ["Each guest replaces an atom of its own. The two weren't tried in place of a single atom, which may be lower."], "run_times": ["a reference's energy against its size, by r²SCAN in VASP (1 atoms): 138 s on 32 vCPUs (AMD EPYC).", "a reference's energy against its size, by PBEsol in VASP (1 atoms): 50 s on 32 vCPUs (AMD EPYC).", "a reference's energy against its size, by RPBE in VASP (1 atoms): 55 s on 32 vCPUs (AMD EPYC).", "a relaxation by r²SCAN at the quick settings, in VASP, 9 runs (108 to 109 atoms): 539 to 3,401 s each on 32 vCPUs (AMD EPYC, Intel Xeon).", "the strained host, for its stiffness, by r²SCAN in VASP, 6 runs (1 atoms): 391 to 592 s each on 32 vCPUs (AMD EPYC).", "tests of the perfect cell for a distortion and a moment, by r²SCAN in VASP (108 atoms): 4,659 s on 32 vCPUs (AMD EPYC).", "a single point by r²SCAN at the final settings, and on a denser mesh with its density held, in VASP, 8 runs (108 to 109 atoms): 1,331 to 11,593 s each on 32 vCPUs (AMD EPYC, Intel Xeon).", "a search with the learned potential PET-MAD, 5 runs: 43 to 437 s each on 8 vCPUs (AMD EPYC, Intel Xeon).", "a single point by PBEsol at the final settings, in VASP, 5 runs (108 atoms): 366 to 4,018 s each on 32 vCPUs (AMD EPYC, Intel Xeon).", "a single point by RPBE at the final settings, in VASP, 5 runs (108 atoms): 449 to 4,885 s each on 32 vCPUs (AMD EPYC, Intel Xeon)."]}